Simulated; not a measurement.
{"formula": "ZrRh4Sn6", "space_group": "I-42m", "property": "Mössbauer parameters", "of": {"nucleus": "119Sn"}, "method": {"name": "r²SCAN", "program": "dft", "known_error": "In our tests its isomer shifts missed 27 measured ones by 0.12 mm/s on average, and its splittings were typically a quarter off, and too large for tin(II)."}, "notes": ["The parameters are for atoms at rest. Velocities are for the γ ray of 23.87 keV. The splitting has the sign of eQVzz, for the excited level's tabulated quadrupole moment Q of −132 mb (Stone, IAEA, INDC(NDS)-0833, 2021). A site's number counts its element's sites in the structure's order.", "The isomer shift is against CaSnO₃ or SnO₂, from the density at the nucleus by a straight line that is fitted to the measured shifts of 27 sites. How well it ranks similar crystals hasn't been tested.", "Spin–orbit coupling is left out, which can move the gradients at and beside Sn. In our tests it moved some heavy elements' by next to nothing, and Bi's in Bi₂Se₃ by over half."], "structure": {"cell": {"a": 6.886, "c": 9.62}, "sites": [["Zr", "2a", 0, 0, 0], ["Rh", "8i", 0.1917, 0.1917, 0.4286], ["Sn", "4c", 0, 0.5, 0], ["Sn", "8i", 0.1545, 0.1545, 0.7109]], "relaxed_in": "r²SCAN", "starting_structure": "a calculated one from the Alexandria database"}, "values": {"sites": {"Sn1": {"isomer_shift_mm_per_s": 1.76, "quadrupole_splitting_mm_per_s": -2.76, "Vzz_1e21_V_per_m2": 32.6, "asymmetry": 0.37, "Vzz_axis": "along c"}, "Sn2": {"isomer_shift_mm_per_s": 1.83, "quadrupole_splitting_mm_per_s": 1.81, "Vzz_1e21_V_per_m2": -21.6, "asymmetry": 0.24, "Vzz_axis": "at 14° to its shortest bond (to Rh)"}}, "mean_isomer_shift_mm_per_s": 1.81}, "ground_state": {"method": "r²SCAN", "program": "dft", "energy_above_hull_meV_per_atom": 93, "magnetic_order": "none"}, "notes_on_the_results": {"notes": ["By Löwdin's projections, Sn1's valence shell holds 1.37 s and 2.62 p electrons, of which the p orbital along the axis of Vzz holds 0.65 electrons, and the two across it 0.98 each on average; Sn2's valence shell holds 1.41 s and 2.63 p electrons, of which the p orbital along the axis of Vzz holds 1.01 electrons, and the two across it 0.81 each on average. These counts move charge from anions to cations, so they compare only between sites with like neighbours, and to about 0.03 electron. In our tests such counts followed large changes of a gradient, but not always those of about 10%. In a few test crystals an s electron was worth about +3.6 mm/s of shift, and a p electron −0.4."]}, "run_times": {"this_property": ["r²SCAN single point with electric field gradients (11 atoms, 10×10×10 k-mesh): 16 s on 16 vCPUs (AMD EPYC).", "r²SCAN single point with electric field gradients (11 atoms, 384 k-points): 45 s on 4 vCPUs (Intel Xeon).", "r²SCAN single point (11 atoms, 384 k-points): 47 s on 4 vCPUs (Intel Xeon).", "Together these used 10 vCPU-minutes."]}}